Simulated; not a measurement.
{"kind": "a ferroelectric domain wall in a random alloy", "material": "PbTi₀.₉₁₇Zr₀.₀₈₃O₃", "phase": "the tetragonal perovskite (P4mm), whose non-polar parent is cubic", "condition": "on its own relaxed lattice", "wall": "180° wall on (100)", "method": "Plane-wave PAW DFT at 0 K, with no applied field and no zero-point energy, in the DFT code, whose builds are named with the runs below. The main method is r²SCAN+rVV10, on whose forces the structures were relaxed. The periodic cell has 180 sites and two walls, and is 35 Å long. It holds one random arrangement (number 2), with the guests spread evenly over the planes, and its lattice is the single domain's, relaxed in the host's shape. The wall's energy is the mean of four walls, from two cells in which the domains have changed places, so that the alloy's local preference for either domain cancels. One wall was then put at four places, 3.9 Å apart, which climbing elastic bands join, with the wall held flat, so that all the rows of atoms in one plane reverse together. A wall that moves row by row meets lower barriers. The learned potential PET-MAD proposed starts and steps. It relaxed 6 shaken copies of each single domain, 11 of each place of the wall and several starting paths for each band, and DFT tried the lowest. A copy of a single domain in which a row had reversed wasn't counted, though in a rich alloy one can be lower. The values in r²SCAN, PBEsol, LDA and HSE06 are single points on the main method's structures, which tend to agree better than separate relaxations would. In one test such points' barriers in the LDA and HSE06 changed by 15 mJ/m² with the cell's length, or about a fifth of a typical 180° wall's. The DFT code's energies are on a shifted 3×3×1 k-mesh, where the relaxations and the images of the bands had 2×2×1, at a cutoff of 540 eV (510 in HSE06). Its search for lower electronic states was on for each of those points, which were closed shells, without spin.", "numerical_checks": "One arrangement in a small cell is only a sample. Along one series of AlScN the wall's energy strayed from a smooth trend by up to about 20%. Barriers hold only for the cell that is named, since in AlN eight lone defects' effects on one changed by 100% of their mean size, on average, in a cell of twice the area.", "series": ["The 180° wall on (100), in PbTiO₃ alloyed with Zr, in arrangement 2, changing the share of its Ti that is replaced", "The 180° wall on (100), in PbTiO₃ with about 8% of its Ti replaced, in arrangement 2, changing the guests"], "lab_check": "No measured barrier or binding energy was found, nor any directly measured wall energy, so those are unchecked. The check on walls' widths was missed. In the main method PbTiO₃'s 90° wall has a width 2ξ of 3.5 Å, against 10 to 15 Å imaged at room temperature (65 to 77% less), and its energy of 70 mJ/m² is 40% above an estimate from those images (both as quoted in arXiv:cond-mat/0109257). Its 180° wall on SrTiO₃'s lattice goes from −90% to +90% in 1.4 cells, against 2 to 3 (arXiv:2209.01912). BaTiO₃'s 90° wall couldn't be compared, since its unstrained tetragonal phase is unstable at 0 K. PbTiO₃'s c/a is 1.086 in the main method and 1.167 in plain r²SCAN, against 1.064 at room temperature (2 and 10% more; doi:10.1107/S2052520616005114). Fe paired with an oxygen vacancy pins walls more than Nb does, as the hardening of PZT suggests (PMC5458888).", "doubts": ["Some of these results are doubtful; see the notes after them."], "wall_energy_mJ_per_m2": {"r²SCAN+rVV10": 207, "r²SCAN": 210, "PBEsol": 191, "LDA": 213, "HSE06": 226}, "mean_barrier_of_the_three_steps_in_both_directions_mJ_per_m2": {"r²SCAN+rVV10": 107, "r²SCAN": 111, "PBEsol": 107, "LDA": 116, "HSE06": 131}, "agreement": "The methods agree on the sign of the wall's energy, and span 15% of the largest value. The methods agree on the sign of the mean barrier to one step of the wall, and span 18% of the largest value.", "frame": "The wall lies in the xy plane, with the domain A above it and B below, and a step moves it upwards, so that B grows. From the non-polar parent, A's cations are shifted against its anions towards +x, and B's towards −x, and at a 90° wall both towards +z as well. A row is a line of atoms along x.", "steps": [{"band": 1, "cations_in_the_rows_that_reverse": {"Ti": 3, "Zr": 1}, "barrier_upwards_and_downwards_eV": {"r²SCAN+rVV10": [0.339, 0.363], "r²SCAN": [0.349, 0.376], "PBEsol": [0.339, 0.364], "LDA": [0.359, 0.402], "HSE06": [0.401, 0.436]}}, {"band": 2, "cations_in_the_rows_that_reverse": {"Pb": 8, "Ti": 4}, "barrier_upwards_and_downwards_eV": {"r²SCAN+rVV10": [0.542, 0.435], "r²SCAN": [0.559, 0.448], "PBEsol": [0.536, 0.436], "LDA": [0.591, 0.457], "HSE06": [0.657, 0.528]}}, {"band": 3, "cations_in_the_rows_that_reverse": {"Ti": 4, "Pb": 4}, "barrier_upwards_and_downwards_eV": {"r²SCAN+rVV10": [0.473, 0.471], "r²SCAN": [0.489, 0.487], "PBEsol": [0.474, 0.472], "LDA": [0.513, 0.512], "HSE06": [0.594, 0.593]}}], "in_r²SCAN+rVV10": {"lattice_Å": {"a": 3.899, "c": 4.196}, "shift_between_the_domains_as_a_share_of_the_pure_host's": 0.975, "wall's_area_in_the_cell_Å2": 65.4, "pure_host's_wall_energy_mJ_per_m2": 222, "bonds_and_charges": {"about": "An ion's neighbours are the counter-ions within 1.27 times the mean of its three shortest bonds.", "in_a_single_domain": {"Pb": {"ions_by_number_of_neighbours": {"8": 34, "9": 2}, "shortest_mean_longest_bond_Å": [2.485, 2.657, 3.196], "least_and_most_Bader_charge": [1.41, 1.43]}, "O": {"least_and_most_Bader_charge": [-1.32, -1.18]}, "Ti": {"ions_by_number_of_neighbours": {"5": 25, "6": 8}, "shortest_mean_longest_bond_Å": [1.754, 1.951, 2.407], "least_and_most_Bader_charge": [2.29, 2.32]}, "Zr": {"ions_by_number_of_neighbours": {"6": 3}, "shortest_mean_longest_bond_Å": [1.957, 2.102, 2.394], "least_and_most_Bader_charge": [2.63, 2.63]}}, "within_2.9_Å_of_the_walls": {"Pb": {"ions_by_number_of_neighbours": {"12": 8}, "shortest_mean_longest_bond_Å": [2.543, 2.834, 3.198], "least_and_most_Bader_charge": [1.43, 1.44]}, "O": {"least_and_most_Bader_charge": [-1.32, -1.2]}, "Ti": {"ions_by_number_of_neighbours": {"5": 7, "6": 8}, "shortest_mean_longest_bond_Å": [1.779, 1.971, 2.404], "least_and_most_Bader_charge": [2.3, 2.34]}, "Zr": {"ions_by_number_of_neighbours": {"6": 1}, "shortest_mean_longest_bond_Å": [2.022, 2.096, 2.319], "least_and_most_Bader_charge": [2.64, 2.64]}}}}, "gap_on_the_k-mesh,_which_misses_Γ,_in_a_single_domain_and_with_the_walls_eV": {"r²SCAN+rVV10": [2.42, 2.41], "HSE06": [3.33, 3.3]}, "structure_in_r²SCAN+rVV10": {"about": "The atoms within 2.9 Å of the plane where the domains were joined, in Å.", "cell": [[8.392, 0.0, 0.0], [0.0, 7.799, 0.0], [-0.013, 0.0, 35.115]], "atoms": ["Ti 1.827 5.869 -1.918", "O 0.028 5.868 -1.958", "O 2.202 -0.067 -1.954", "Zr 1.947 1.969 -1.920", "O -0.075 1.964 -1.929", "O 2.200 4.003 -1.955", "Ti 6.098 5.870 -1.935", "O 4.302 5.865 -1.958", "O 6.308 0.016 -1.951", "Ti 6.134 1.971 -1.922", "O 4.266 1.968 -1.914", "O 6.311 3.918 -1.949", "Pb 0.097 0.028 0.167", "O 1.900 5.865 0.046", "Pb 0.100 3.925 0.168", "O 1.890 1.966 0.135", "Pb 4.388 0.008 0.035", "O 6.139 5.866 0.029", "Pb 4.386 3.941 0.034", "O 6.129 1.964 0.035", "Ti 2.216 5.870 1.960", "O -0.220 5.866 1.943", "O 1.865 0.015 1.999", "Ti 2.234 1.970 2.013", "O -0.234 1.968 1.953", "O 1.865 3.922 1.999", "Ti 6.382 5.870 1.985", "O 3.998 5.867 1.926", "O 6.074 0.015 1.957", "Ti 6.371 1.971 1.982", "O 4.012 1.968 1.956", "O 6.074 3.921 1.955"]}, "notes_on_the_results": {"doubts": ["As those two cells relaxed, 2 of their 72 rows moved by over a third of a reversal, so the walls aren't all flat."]}, "run_times": ["r²SCAN+rVV10 relaxation of the unit cell, with starts or steps proposed by the learned potential PET-MAD, and its Berry phases (5 atoms): 31 s on 8 vCPUs (AMD EPYC).", "r²SCAN+rVV10 relaxations and elastic bands of a clean wall in the DFT code, with starts or steps proposed by the learned potential PET-MAD (45 atoms): 1,004 s on 8 vCPUs (AMD EPYC).", "r²SCAN+rVV10 single points, with a search for lower electronic states (45 atoms): 272 s on 8 vCPUs (AMD EPYC).", "r²SCAN+rVV10 relaxations of the alloy's two single domains, in the DFT code, with starts or steps proposed by the learned potential PET-MAD (180 atoms): 598 s on 16 vCPUs (AMD EPYC).", "r²SCAN+rVV10 relaxations of the alloy with the wall at one place, in the DFT code, with starts or steps proposed by the learned potential PET-MAD, 5 runs (180 atoms): 296 to 583 s each on 16 vCPUs (AMD EPYC, Intel Xeon).", "r²SCAN+rVV10 elastic bands of one step of the wall, in the DFT code, with starts or steps proposed by the learned potential PET-MAD, 3 runs (180 atoms): 1,671 to 3,380 s each on 16 vCPUs (AMD EPYC, Intel Xeon).", "r²SCAN+rVV10 elastic band in the DFT code, repeated with more images, with starts or steps proposed by the learned potential PET-MAD (180 atoms): 1,567 s on 16 vCPUs (AMD EPYC).", "r²SCAN+rVV10 single points, with a search for lower electronic states (180 atoms): 4,458 s on 16 vCPUs (AMD EPYC 9755).", "r²SCAN single points, with a search for lower electronic states (180 atoms): 4,294 s on 16 vCPUs (AMD EPYC 9755).", "PBEsol single points, with a search for lower electronic states (180 atoms): 1,501 s on 16 vCPUs (AMD EPYC 9755).", "LDA single points, with a search for lower electronic states (180 atoms): 1,387 s on 16 vCPUs (AMD EPYC 9755).", "HSE06 single points, with a search for lower electronic states (180 atoms): 471 s on one H100."]}